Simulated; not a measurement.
{"formula": "Na3PS4", "space_group": "P-42_1c", "property": "the electronic and static permittivities, Born charges and optical vibrations at Γ", "method": {"name": "the dielectric response, starting from the crystal as relaxed in RPBE", "program": "our DFT code", "run_in": "RPBE", "as_run": ["Our DFT code calculated the response to a field and the vibrations at Γ by perturbation theory in RPBE, for the relaxed crystal."], "by_quantity": ["birefringence: RPBE, of the electrons alone, at long wavelengths; in size", "refractive index: RPBE, of the electrons alone, at long wavelengths"], "in_general": "Perturbation theory gives the electronic permittivity and, except in most magnets, the Born charges. Where it can't take the ground state's functional, another stands in. Harmonic vibrations give the ions' part. Against measurements, r²SCAN's electronic permittivity was typically 5% off (HSE06's 2%), at worst 31% high or 66% low, and the top frequency 3%. Across 120 crystals, r²SCAN's static permittivity was typically 4% off below 20, and 21% above. Our DFT code gives the electrons' response and force constants. A repeat uses VASP. Our own scripts take slopes where runs give only forces or Berry phases, impose symmetry and sum rules, find the modes, and apply Gonze and Lee's formulas."}, "notes": ["Our DFT code calculated the response to a field and the vibrations at Γ by perturbation theory in RPBE, for the relaxed crystal."], "caution": "Some of these results are doubtful; see the notes after them.", "structure": {"cell": {"a": 7.174, "c": 7.33}, "sites": [["Na", "2a", 0, 0, 0], ["Na", "4d", 0, 0.5, 0.0948], ["P", "2b", 0, 0, 0.5], ["S", "8e", 0.1471, 0.187, 0.3378]], "relaxed_in": "RPBE", "starting_structure": "a measured one from the Crystallography Open Database"}, "values": {"electronic_permittivity": 3.81, "static_permittivity": 12.8, "refractive_index": 1.953, "birefringence": 0.009, "lowest_optical_vibration_at_Γ_in_cm⁻¹": 17, "highest_vibration_at_Γ_without_the_longitudinal_shift_in_cm⁻¹": 533, "highest_vibration_at_Γ_with_the_longitudinal_shift_in_cm⁻¹": 535}, "notes_on_the_results": {"notes": ["Electronic permittivity ε∞, with the ions held: 3.82 in the plane of a and b and 3.79 along c, with a mean of 3.81. Well below the gap and above the vibrations, the mean gives a refractive index of 1.953, and the birefringence is 0.009, with the lower index for a field along c.", "Born charges in e, as means over directions: Na1 +1.26 (principal values +1.11, +1.11 and +1.56), Na2 +1.21 (principal values +1.05, +1.10 and +1.47), P +2.66, S −1.58 (principal values −2.28, −1.25 and −1.22).", "Static permittivity, with the ions free and the cell held: 13.1 in the plane of a and b and 12.1 along c, with a mean of 12.8. Of the 8.95 that the ions add to the mean, 2.87 comes from the vibration at 58 cm⁻¹ (kinetic energy 76% Na and 20% S), 1.72 from that at 68 cm⁻¹ (83% Na and 13% S) and 1.15 from that at 82 cm⁻¹ (66% S, 24% Na and 10% P). The lowest vibration that adds 0.1 or more is at 17 cm⁻¹ (65% Na and 33% S), and adds 0.13. The polar vibrations' mean frequency, weighted by what each adds and taken over inverse squares, is 66 cm⁻¹.", "Optical vibrations at Γ, without the longitudinal shift, run from 17 to 533 cm⁻¹, and number 45. The lowest one's kinetic energy is 65% Na and 33% S, and the highest one's 66% P and 33% S. With the field that a long polar wave brings, the highest frequency in any direction is 535 cm⁻¹.", "The lowest frequency is too near zero to tell whether the crystal would distort, since for such a vibration a real one under 20 cm⁻¹ can't be told from an imaginary one."], "on_the_method": {"caveats": ["The lowest frequency is too near zero to tell whether the crystal would distort, since for such a vibration a real one under 20 cm⁻¹ can't be told from an imaginary one."]}}, "run_times": {"this_calculation": ["Our DFT code, RPBE DFPT Γ-point phonons, permittivity and Born charges with their ground state (16 atoms, 36 k-points, further k-points of its own for the field's response): 30 s on 16 vCPUs (Intel Xeon)."]}}